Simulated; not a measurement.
{"formula": "Y2CrNiSi2C", "space_group": "Cm", "property": "magnetocrystalline anisotropy and orbital moments", "method": {"name": "r²SCAN with spin–orbit coupling, in the projected form, by second variation, summed by tetrahedra", "program": "dft", "known_error": "On 20 ferromagnetic metals in our tests, given their measured structures and orders, it had the measured easy direction for 16 and the anisotropy constant within a factor of two for 10, but another order can reverse its sign. r²SCAN has no unique form for spins that can tilt. On 60 random magnets with small cells, in the DFT code but with smearing, older PAW data and coarser k-meshes, the spin–orbit part in its multicollinear form, which we trust less, differed from the projected form's by a median of 21%, and had the other sign for 6. In the projected form, second variation came within 10% of self-consistent runs for 56 of the 58 of those that had both."}, "notes": ["The anisotropy is for 0 K, and includes the dipolar energy. We haven't tested the orbital moments against measurements.", "An element's sites are numbered as they come in the structure.", "The remaining notes are on the crystal's structure and ground state.", "r²SCAN puts the magnetic metals Cr, Fe and Co too low in energy beside many of their compounds, so one that has been made can seem unstable, most of all where that element is among its competing phases.", "r²SCAN can give a metal moments that are too large, or that the real one lacks, and can choose the wrong order."], "caution": "Some of these results are doubtful; see the notes after them.", "structure": {"cell": {"a": 10.693, "b": 3.903, "c": 6.879, "beta": 128.99}, "sites": [["Y", "2a", 0, 0, 0], ["Y", "2a", 0.1269, 0, 0.5855], ["Cr", "2a", 0.363, 0, 0.2031], ["Ni", "2a", 0.7666, 0, 0.381], ["Si", "2a", 0.408, 0, 0.5925], ["Si", "2a", 0.7073, 0, 0.9806], ["C", "2a", 0.5583, 0, 0.2878]], "relaxed_in": "r²SCAN", "starting_structure": "a calculated one from the Open Quantum Materials Database"}, "values": {"anisotropy_constant_MJ_per_m3": 0.031, "anisotropy_energy_meV_per_magnetic_atom": 0.021, "easy_axis": "b", "hard_axis": "[1 0 −0.05]", "direction_is_clear_of_the_k_point_error": false, "spin_magnetisation_T": 0.16, "orbital_moments_μB": {"spins along b": {"Y1": -0.003, "Cr": -0.008, "Ni": 0.004}, "spins along [0.42 0 1]": {"Y1": -0.001, "Cr": -0.009, "Ni": 0.002}}}, "ground_state": {"method": "r²SCAN", "program": "dft", "energy_above_hull_meV_per_atom": 36, "magnetic_order": "ferromagnetic", "kind_of_order_is_decided_in_this_method": false}, "notes_on_the_results": {"notes": ["Spin–orbit coupling is added to the collinear state by second variation. In r²SCAN the spin moments within atomic spheres are Cr 1.23, Ni −0.07, Si2 −0.03, C −0.11 μB.", "The easiest direction comes out as b. Spins along [0.42 0 1] cost 0.0215 meV per magnetic atom more, and along [1 0 −0.05], the hardest, 0.2506. The barrier between the first two is K = 0.031 MJ/m³, to within about 0.052 from the k-points and how they are summed. K is too near its error, so which direction is easier isn't settled.", "In meV per magnetic atom, the energy along [0.42 0 1] less that along b is made of +0.0099 from spin–orbit coupling in second variation with smearing, +0.0066 from removing the smearing and +0.0049 from the dipolar fields between the atoms (without a sample's shape). Half the change in each element's spin–orbit energy is Y −0.0059, Cr −0.0119, Ni +0.0257, Si +0.0015, C +0.0000. That splits what two elements cause together equally between them, and would add up to the first part if second order were exact. The shares leave out what removing the smearing adds, so they are at best a rough guide to which element causes the anisotropy.", "Orbital moments are means over a site's atoms, projected on orthogonalised (Löwdin) atomic orbitals, in second variation, and positive where parallel to the atom's spin.", "The anisotropy field 2|K|/M would be 0.50 T and the hardness 1.26, but no field, magnetic hardness or energy product is given as a value, since K's sign isn't settled.", "The dipolar part is summed over the spin density of the run without spin–orbit coupling. It leaves out each atom's field on itself, taking an atom to be all the points that lie nearest to it. With touching spheres as the atoms, it would be +0.0077 meV per magnetic atom, in place of +0.0049.", "In its projected form, r²SCAN sees the spin density only along the direction that is being tested, so a tilt of the spins away from that direction has no exchange field.", "The finest k-mesh has 2,880 points. The directions' energies are summed on it by tetrahedra, which have no smearing but converge more slowly with the k-mesh. The density, the spin and orbital moments and the elements' shares have a Gaussian smearing of 0.1 eV. The PAW data and the cutoff, of 528 eV, are the defaults of the DFT code.", "The remaining notes are on the crystal's structure and ground state.", "The magnetic order is undecided, since the lowest states are too close to rank with confidence."]}, "run_times": {"this_property": ["r²SCAN single point (7 atoms, 360 k-points, spin-polarised): 89 s on 4 vCPUs (Intel Xeon).", "NumPy and SciPy, dipolar sum over the spin density: 7 s on 4 vCPUs (Intel Xeon).", "r²SCAN single point with force-theorem magnetic anisotropy, continued from the converged state (7 atoms, 360 k-points, 2,880-point k-mesh for the non-self-consistent bands, spin-polarised): 13 min on 4 vCPUs (Intel Xeon).", "Together these used 59 vCPU-minutes."]}}